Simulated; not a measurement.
{"formula": "Ag2ReBr6", "space_group": "R-3", "property": "one free layer's structure and bands, and the energy to peel it off the crystal", "method": {"name": "r²SCAN+rVV10, with HSE06 for the gap that is marked so", "program": "dft", "known_error": "Layers with moments or a Hubbard U are all but untested against measurement, and in our tests of r²SCAN+rVV10 on others its exfoliation energies lay within the wide scatter of measurements for three crystals and 35% under the one measurement for a fourth, the gaps of 11 monolayers were on average a fifth narrower than tunnelling spectra give on a substrate (which itself narrows them), and the ionisation energies of three dichalcogenides were within 0.15 eV of the usual values on a substrate, so that with the narrow gaps their affinities came out 0.4 to 0.6 eV too large, while wide-gap BN's ionisation energy was 1.5 eV too small. Those tests were all without HSE06."}, "notes": ["The gap is called direct or indirect in the zone of the layer's magnetic cell.", "The layer's other figures leave out spin–orbit coupling.", "The free layer keeps the order of spins that it has within the crystal, and no other was tried.", "The crystal's spins or orbitals distort it. The bulk structure given here averages that out, but the layer keeps it, and its strain and contacts are counted from the distorted crystal.", "The shortest contact between the crystal's layers is Br–Br.", "The layer was relaxed with about 14 Å of vacuum between its images, keeping its symmetry, and wasn't tested for distortions or unstable vibrations. Its cell is converged to about 0.3% by its stress, with any steps made between relaxations in fixed cells.", "The space group and the ground state are the bulk crystal's, as are the sizes of the errors in the later notes, though their warnings about the method hold for the layer too.", "The remaining notes are on the crystal's structure and ground state.", "Without a U, the gap in r²SCAN+rVV10 of a compound with moments on an open d shell can be several times too narrow.", "With spin–orbit coupling a gap in r²SCAN+rVV10 is usually too narrow, so it needn't be nearer the real one than the gap without.", "The magnetic orders were compared without spin–orbit coupling, which is strong on Re, and can change which is lowest.", "r²SCAN+rVV10 can choose the wrong magnetic order, or give one to a crystal that really has none."], "caution": "Some of these results are doubtful; see the notes after them.", "values": {"exfoliation_energy_meV_per_Å2": 15.0, "exfoliation_energy_meV_per_atom": 68, "layer_band_gap_eV": 1.37, "layer_gap_is_direct": null, "layer_least_direct_gap_eV": 1.37, "layer_least_direct_gap_at": "S", "layer_band_gap_hse06_eV": 2.32, "layer_band_gap_with_spin_orbit_eV": 1.21, "layer_ionisation_energy_eV": 6.36, "layer_electron_affinity_eV": 4.99, "layer_magnetic_order": "antiferromagnetic", "layer_thickness_between_outermost_nuclei_Å": 2.99, "layer_strain_when_freed_percent": {"least": 0.2, "greatest": 0.5}, "layer_spacing_in_the_crystal_Å": 5.9, "shortest_contact_between_layers_Å": 3.73}, "structure": {"free_layer": {"layer_group_in_its_standard_setting": "p-3", "cell": {"a": 6.9, "b": 11.939, "gamma": 90.01}, "columns": ["element", "x", "y", "height_Å", "moment_within_its_sphere_μB"], "atoms": [["Ag", 0.4999, 0.8339, -0.029, -0.01], ["Ag", 0.9999, 0.3339, -0.029, 0.01], ["Ag", 0.0001, 0.6661, 0.029, 0.01], ["Ag", 0.5001, 0.1661, 0.029, -0.01], ["Re", 0.0, 0.0, 0.0, -1.95], ["Re", 0.5, 0.5, 0.0, 1.95], ["Br", 0.2048, 0.501, -1.496, 0.03], ["Br", 0.7048, 0.001, -1.496, -0.03], ["Br", 0.1464, 0.8516, -1.484, -0.02], ["Br", 0.6463, 0.3516, -1.484, 0.02], ["Br", 0.1494, 0.1475, -1.483, -0.02], ["Br", 0.6494, 0.6475, -1.483, 0.02], ["Br", 0.3506, 0.3525, 1.483, 0.02], ["Br", 0.8506, 0.8525, 1.483, -0.02], ["Br", 0.3537, 0.6484, 1.484, 0.02], ["Br", 0.8537, 0.1484, 1.484, -0.02], ["Br", 0.2952, 0.999, 1.496, -0.03], ["Br", 0.7952, 0.499, 1.496, 0.03]], "relaxed_in": "r²SCAN+rVV10"}, "bulk_crystal": {"cell": {"a": 6.871, "c": 17.711}, "sites": [["Ag", "6c", 0, 0, 0.3051], ["Re", "3a", 0, 0, 0], ["Br", "18f", 0.0317, 0.3127, 0.083]], "relaxed_in": "r²SCAN+rVV10", "starting_structure": "a calculated one, made by putting other elements into a structure from the Materials Project or the Crystallography Open Database and relaxing it with the learned potential PET-OMat"}}, "ground_state": {"method": "r²SCAN+rVV10", "program": "dft", "energy_above_hull_meV_per_atom": 0, "magnetic_order": "antiferromagnetic"}, "notes_on_the_results": {"notes": ["The layer changes its shape when it's freed, with atoms moving by up to 0.5 Å.", "The layer's gap comes out indirect, with its valence top at S and its conduction bottom at Γ, but by under 0.1 eV, too little for the method to settle.", "In HSE06, by the DFT code, at the same positions and without spin–orbit coupling, the layer's gap is 2.32 eV. The crystal's gap in HSE06 is 2.32 eV.", "In the DFT code's r²SCAN+rVV10, the layer's gap is 1.21 eV with spin–orbit coupling and 1.37 eV without. The run with the coupling was started with the spins along the layer's normal.", "The cell given is the layer's magnetic one, with 2 times the area of its chemical cell.", "The remaining notes are on the crystal's structure and ground state.", "The crystal's relaxation moved far from the starting structure.", "A non-collinear magnetic order, of which none was calculated, is likely to be lower.", "In its magnetic order, a distortion shifts atoms by up to 0.01 Å, which is averaged out in the structure that is given."]}, "run_times": {"this_property": ["r²SCAN+rVV10 single point, 12 runs (18 atoms, spin-polarised): from 8 s to 20 s (both of those: 40 k-points) on 16 vCPUs, summing to 2.5 min.", "r²SCAN+rVV10 relaxation in a fixed cell, 5 runs (18 atoms, 8 k-points, spin-polarised, cell with vacuum): from 19 s (4 steps) to 45 s (7 steps) on 16 vCPUs (AMD EPYC), summing to 2.2 min.", "r²SCAN+rVV10 single point with band energies, 5 runs (18 atoms, spin-polarised, cell with vacuum): from 19 s (6 k-points, bands at 12 k-points) to 80 s (8 k-points, bands at 36 k-points) on 16 vCPUs, summing to 3.6 min.", "HSE06 single point with band energies (18 atoms, 4 k-points, bands at 3 k-points, spin-polarised, cell with vacuum): 53 s on 32 vCPUs (AMD EPYC).", "HSE06 single point with band energies (18 atoms, 18 k-points, bands at 6 k-points, spin-polarised): 67 s on 16 vCPUs (AMD EPYC).", "r²SCAN+rVV10+SOC single point with band energies, 2 runs (18 atoms, 6 k-points, cell with vacuum): 49 s (bands at 12 k-points) and 51 s (with a search for the band edges over many further k-points) on 16 vCPUs (AMD EPYC).", "Together these used 3.4 vCPU-hours."]}}